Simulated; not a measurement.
{"formula": "Tb3CuGeSe7", "space_group": "P6_3", "property": "electric field gradients and quadrupole couplings", "method": {"name": "r²SCAN", "program": "our DFT code", "known_error": "In our tests on 74 crystals, 83 quadrupole couplings of various elements lay typically 10% from the measured ones, and within 25% four times in five, though small ones can be far off."}, "notes": ["The gradients are for atoms at rest. Vzz is the tensor's principal value of largest size. A coupling is the size of eQVzz/h, for the isotope's tabulated quadrupole moment Q (Stone, IAEA, INDC(NDS)-0833, 2021). A site's number counts its element's sites in the structure's order.", "Any hyperfine field from the 4f moments of Tb is left out.", "The remaining notes are on the crystal's structure and ground state.", "Tb is calculated as trivalent, with its 4f electrons held in the core, so their moment and levels are left out. Its PAW file is pslibrary's, regenerated with an added f projector that was set by agreement with VASP.", "r²SCAN puts Cu's and Ag's filled d levels too high, so such a compound's gap is typically 0.6 to 1.1 eV too narrow, and can close."], "structure": {"cell": {"a": 10.293, "c": 6.146}, "sites": [["Tb", "6c", 0.1385, 0.3569, 0], ["Cu", "2a", 0, 0, 0.4357], ["Ge", "2b", "1/3", "2/3", 0.5837], ["Se", "2b", "1/3", "2/3", 0.2032], ["Se", "6c", 0.0942, 0.5737, 0.7458], ["Se", "6c", 0.1042, 0.2609, 0.4549]], "relaxed_in": "r²SCAN", "starting_structure": "a calculated one from the Materials Project"}, "values": {"sites": {"Tb": {"Vzz_1e21_V_per_m2": null}, "Cu": {"Vzz_1e21_V_per_m2": 7.91, "asymmetry": 0.0, "Vzz_axis": "along c", "isotope": "63Cu", "quadrupole_coupling_size_MHz": 42.1, "highest_NQR_line_MHz": 21.0}, "Ge": {"Vzz_1e21_V_per_m2": -1.39, "asymmetry": 0.0, "isotope": "73Ge", "quadrupole_coupling_size_MHz": 6.58, "highest_NQR_line_MHz": 1.1}, "Se1": {"Vzz_1e21_V_per_m2": 31.9, "asymmetry": 0.0}, "Se2": {"Vzz_1e21_V_per_m2": 30.7, "asymmetry": 0.1}, "Se3": {"Vzz_1e21_V_per_m2": 5.67, "asymmetry": 0.72}}}, "ground_state": {"method": "r²SCAN", "program": "our DFT code", "energy_above_hull_meV_per_atom": 0, "magnetic_order_without_4f_moments": "none"}, "notes_on_the_results": {"notes": ["In 10²¹ V/m², Vzz comes out as −10.0 (asymmetry 0.69) at Tb. That isn't given as a value, since the 4f electrons are frozen as a round shell, which leaves out their own gradient.", "By Löwdin's projections, Cu's d orbitals hold 9.78 electrons, and dxy + dx²−y² − (dxz + dyz)/2 − dz² is −0.09, with z along the axis of Vzz. These counts move charge from anions to cations, so they compare only between sites with like neighbours, and to about 0.03 electron. A positive imbalance makes Vzz more positive, but uneven p orbitals, which aren't counted, often outweigh it."]}, "run_times": {"this_property": ["Our DFT code, r²SCAN single point with electric field gradients (24 atoms, 96 k-points): 30 s on 16 vCPUs (AMD EPYC).", "Our DFT code, r²SCAN single point (24 atoms, 96 k-points): 44 s on 16 vCPUs (AMD EPYC).", "Together these used 20 vCPU-minutes."]}}